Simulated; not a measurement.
{"material": "amorphous SiO₂/largely crystalline HfO₂ with an oxide layer of 75% V and 25% Lu", "family": "dipole layers between amorphous silica and largely crystalline hafnia", "design": {"dopant": "Lu", "codopant": "V", "share": 75}, "added_cations_1e14_per_cm2": {"Lu": 1.81, "V": 5.44}, "method": "Learned potentials made this structure. NEP89 quenched the two films, and PET-MAD relaxed them, and then, with every mass set to 25 u, melted the middle of the stack at 5000 K, held it at 3200 K for 4.5 ps, cooled it to 1400 K in 9 ps and then to 100 K, and relaxed it. r²SCAN at 500 eV (PAW, Γ point, dipole correction) then relaxed it for up to 12 steps, towards 0.12 eV/Å. Atoms tagged 0 stayed where the potentials put them, and those tagged 2 moved as one body. The undoped stacks' and crystalline oxides' values were calculated beforehand in the DFT code, with the same PAW files. A threshold shift is the vacuum step of a blank, which is the same stack with a layer of HfO₂, less this stack's.", "check_against_measurements": "This method missed its check: for six elements, differences between mean shifts were 0.32 V off, where 0.25 was allowed and predicting no change gives 0.44. That supports a large change's direction, and not its size. The other quantities are unchecked. No measured shift was compared for Lu. No measured shift was compared for V.", "limits": "There is no silicon channel, gate metal or fixed charge, and the layer was put at the interface by hand. The potentials have no explicit long-range electrostatics. PET-MAD's energies favour large dipoles more than r²SCAN's do, so it probably exaggerates differences between layers. The slab's free faces can set its gap. The melt's height is fixed by an assumed volume for each oxide, which the added thickness mostly repeats.", "note": "This is one small glass. Its step scatters from glass to glass by 0.6 to 1.2 V, depending on the layer, so only the mean of many is a prediction. A state's shares are as the DFT code divides it among the atoms, and another division would give other shares.", "zero_of_the_shifts": "The blank only adds HfO₂ to HfO₂, which should shift nothing, yet its vacuum step lies 0.26 ± 0.05 V from that of the stack with no layer, for an unknown cause. So the zero of these shifts is unsure by about that much, and those from the blank were mostly more negative than the measured ones. This layer's mean shift is negative from the blank and positive from the stack with no layer, so the calculation doesn't show which way it moves a threshold.", "threshold_shift_of_all_cells_V": {"mean": -0.112, "standard_error": 0.066, "cells": 127, "mean_from_the_stack_with_no_layer": 0.15}, "r2SCAN": {"vacuum_step_hafnia_less_silica_eV": -1.27, "slab_gap_eV": 1.822, "highest_filled_state_shares": {"Si": 0.0, "O": 0.95, "Hf": 0.05, "V": 0.0, "Lu": 0.0}, "lowest_empty_state_shares": {"Si": 0.0, "O": 0.24, "Hf": 0.01, "V": 0.75, "Lu": 0.0}, "threshold_shift_V": -0.238, "largest_force_left_eV_per_angstrom": 0.111, "dopants": {"Lu": {"effective_coordination_number": 4.63, "oxygen_bond_angstrom": 2.178, "share_of_its_oxygens_on_Si": 0.4, "share_of_its_oxygens_on_Hf": 0.3}, "V": {"effective_coordination_number": 3.83, "oxygen_bond_angstrom": 1.727, "share_of_its_oxygens_on_Si": 0.22, "share_of_its_oxygens_on_Hf": 0.43}}, "Si_O_Si_bridges": 43, "oxygens_on_one_Si": 9, "O_O_bonds": 0}, "structure_from_the_learned_potentials": {"cell_angstrom": [10.5, 10.5, 30.0], "elements": "Si O O O O O O Si O Si O O Si O Si Si O O O O O O O Si O Si Si Si O Si O O Si O Si O O O Si Si O O O O O O Si Si O O O O O O Si Si O O O O O Si Si O O O O Si O Si O Si O Hf Hf O Hf Hf Hf O O Hf Hf O O Hf Hf O Hf O O O O O O O Hf O Hf Hf O O O Hf O O O O O O Hf O O Hf O O O Hf O O O Hf O O O Hf O Hf O O O O O O O Hf Hf O Hf Hf O O O O O O V V O Lu V O O O V O Lu O V O V O O O O O O O O O", "tags": "00010101010100010110011010101001110000010110100111100011001011001011111012222121222122121121212221111221221122111111122222211221112121211221211111111111111111111111111111", "positions_angstrom": [[4.192, 7.309, 6.378], [10.113, 2.678, 7.054], [5.676, 0.878, 5.256], [3.419, 4.932, 12.055], [7.445, 2.252, 6.761], [4.337, 7.439, 12.336], [2.158, 2.069, 6.532], [4.546, 8.977, 11.708], [2.629, 6.923, 6.15], [0.443, 1.981, 12.197], [1.363, 6.406, 8.478], [2.212, 6.962, 10.874], [7.486, 5.762, 8.712], [6.693, 7.176, 8.599], [5.198, 10.013, 6.075], [8.749, 1.221, 10.557], [8.448, 8.192, 6.511], [7.753, 5.352, 10.256], [8.452, 7.841, 10.813], [10.499, 6.681, 6.11], [5.989, 3.708, 5.388], [3.876, 2.954, 10.405], [0.227, 8.356, 9.641], [3.377, 1.341, 7.328], [5.71, 3.698, 15.133], [1.363, 6.176, 6.85], [6.541, 3.256, 13.741], [5.959, 2.256, 6.138], [3.125, 9.674, 11.804], [1.162, 3.162, 7.214], [6.44, 9.789, 7.096], [8.664, 6.115, 12.697], [0.916, 6.911, 9.915], [9.654, 10.377, 10.772], [8.837, 1.728, 7.358], [5.156, 6.067, 6.018], [8.263, 9.516, 8.914], [6.666, 4.734, 7.758], [5.213, 7.354, 9.216], [9.503, 7.143, 13.612], [4.788, 8.552, 5.471], [0.801, 3.272, 13.225], [4.638, 6.09, 10.065], [4.737, 2.256, 7.238], [7.376, 0.881, 11.369], [1.644, 3.34, 8.769], [6.424, 5.077, 6.164], [6.868, 0.327, 12.833], [6.374, 1.64, 13.67], [3.562, 2.52, 12.988], [6.297, 1.628, 16.634], [8.926, 6.031, 8.028], [8.643, 1.626, 8.966], [3.774, 10.405, 6.744], [4.234, 3.54, 11.877], [8.807, 6.278, 11.088], [4.245, 7.67, 7.975], [7.83, 5.786, 5.663], [5.132, 8.651, 10.2], [1.404, 4.589, 6.527], [9.346, 6.868, 15.14], [9.295, 8.992, 10.041], [8.938, 6.659, 6.518], [8.978, 0.225, 6.746], [0.605, 0.694, 13.1], [2.813, 1.052, 8.825], [10.317, 5.941, 10.62], [2.474, 2.336, 9.779], [1.546, 1.978, 11.014], [3.644, 6.361, 11.351], [5.713, 9.762, 12.517], [8.029, 9.513, 7.304], [10.432, 7.943, 17.407], [9.511, 1.533, 24.318], [4.263, 9.366, 23.217], [0.765, 7.928, 24.741], [6.012, 1.531, 24.318], [0.653, 3.097, 19.413], [9.511, 6.782, 24.317], [4.31, 9.588, 21.023], [2.513, 8.25, 22.924], [7.761, 9.369, 23.22], [2.513, 6.779, 24.314], [3.766, 6.922, 19.939], [0.759, 5.487, 24.683], [0.762, 4.116, 23.215], [9.57, 5.794, 20.607], [7.757, 5.489, 24.69], [2.47, 0.309, 20.604], [6.0, 10.144, 18.976], [7.763, 2.682, 24.744], [7.917, 10.19, 13.954], [6.013, 3.002, 22.929], [0.772, 1.626, 20.824], [7.764, 7.931, 24.744], [4.262, 7.928, 24.743], [7.761, 4.119, 23.218], [0.373, 5.066, 15.998], [7.714, 8.884, 18.938], [6.0, 0.6, 20.699], [7.71, 9.704, 20.958], [2.512, 2.999, 22.923], [4.26, 2.678, 24.742], [4.537, 8.498, 19.121], [7.757, 0.24, 24.693], [9.5, 0.28, 22.733], [3.195, 9.623, 14.729], [5.783, 10.074, 15.433], [0.765, 2.678, 24.742], [2.508, 0.275, 22.732], [2.543, 5.682, 20.667], [2.099, 1.894, 15.267], [2.335, 4.428, 19.001], [2.214, 4.618, 16.853], [2.81, 4.431, 14.875], [0.901, 6.858, 20.362], [9.659, 4.592, 18.992], [0.763, 9.366, 23.216], [9.511, 8.254, 22.929], [6.008, 0.279, 22.732], [0.759, 0.237, 24.685], [4.262, 4.117, 23.216], [2.509, 5.525, 22.731], [7.641, 1.79, 20.728], [5.951, 2.952, 18.946], [6.012, 6.78, 24.317], [6.006, 5.528, 22.731], [4.028, 3.13, 19.403], [0.695, 9.62, 21.104], [0.723, 4.371, 21.081], [4.263, 0.237, 24.688], [9.434, 2.083, 19.086], [6.013, 8.253, 22.929], [2.407, 9.374, 19.178], [9.5, 5.529, 22.732], [7.906, 3.377, 19.357], [9.443, 0.64, 20.652], [9.512, 3.004, 22.929], [2.512, 1.53, 24.315], [0.529, 8.524, 19.276], [4.262, 5.486, 24.687], [2.076, 6.516, 17.124], [7.951, 4.523, 20.969], [0.988, 2.943, 17.283], [1.292, 7.85, 14.986], [4.141, 3.636, 17.3], [0.584, 6.978, 16.167], [4.223, 9.798, 16.0], [4.205, 1.575, 20.666], [1.631, 9.417, 13.235], [2.019, 1.337, 17.088], [3.673, 0.726, 16.938], [8.697, 1.528, 15.818], [7.95, 9.664, 16.878], [7.579, 0.257, 15.674], [1.013, 0.137, 17.084], [9.178, 3.673, 15.765], [6.289, 7.576, 18.904], [2.326, 3.047, 14.084], [4.192, 8.512, 17.118], [5.906, 3.189, 16.804], [4.033, 4.261, 21.016], [10.42, 8.122, 12.827], [5.765, 3.774, 12.377], [7.526, 3.899, 17.205], [2.393, 1.766, 18.945], [9.008, 7.484, 19.747], [9.589, 9.942, 19.087], [8.02, 3.757, 14.048], [9.533, 2.329, 11.455]]}, "structure_after_r2SCAN": {"cell_angstrom": [10.5, 10.5, 30.0], "elements": "Si O O O O O O Si O Si O O Si O Si Si O O O O O O O Si O Si Si Si O Si O O Si O Si O O O Si Si O O O O O O Si Si O O O O O O Si Si O O O O O Si Si O O O O Si O Si O Si O Hf Hf O Hf Hf Hf O O Hf Hf O O Hf Hf O Hf O O O O O O O Hf O Hf Hf O O O Hf O O O O O O Hf O O Hf O O O Hf O O O Hf O O O Hf O Hf O O O O O O O Hf Hf O Hf Hf O O O O O O V V O Lu V O O O V O Lu O V O V O O O O O O O O O", "tags": "00010101010100010110011010101001110000010110100111100011001011001011111012222121222122121121212221111221221122111111122222211221112121211221211111111111111111111111111111", "positions_angstrom": [[4.192, 7.309, 6.378], [10.113, 2.678, 7.054], [5.676, 0.878, 5.256], [3.439, 4.951, 12.058], [7.445, 2.252, 6.761], [4.288, 7.485, 12.313], [2.158, 2.069, 6.532], [4.448, 9.01, 11.653], [2.629, 6.923, 6.15], [0.4, 2.074, 12.136], [1.363, 6.406, 8.478], [2.176, 6.933, 10.88], [7.486, 5.762, 8.712], [6.693, 7.176, 8.599], [5.198, 10.013, 6.075], [8.717, 1.223, 10.551], [8.448, 8.192, 6.511], [7.734, 5.326, 10.248], [8.401, 7.815, 10.765], [10.499, 6.681, 6.11], [5.989, 3.708, 5.388], [3.84, 2.944, 10.427], [0.204, 8.352, 9.658], [3.377, 1.341, 7.328], [5.491, 3.727, 15.049], [1.363, 6.176, 6.85], [6.467, 3.271, 13.765], [5.959, 2.256, 6.138], [3.006, 9.671, 11.699], [1.162, 3.162, 7.214], [6.44, 9.789, 7.096], [8.593, 6.139, 12.692], [0.888, 6.901, 9.911], [9.613, 10.373, 10.796], [8.837, 1.728, 7.358], [5.156, 6.067, 6.018], [8.263, 9.516, 8.914], [6.666, 4.734, 7.758], [5.213, 7.354, 9.216], [9.315, 7.285, 13.563], [4.788, 8.552, 5.471], [0.802, 3.462, 12.985], [4.629, 6.099, 10.069], [4.737, 2.256, 7.238], [7.345, 0.891, 11.372], [1.644, 3.34, 8.769], [6.424, 5.077, 6.164], [6.774, 0.343, 12.805], [6.349, 1.644, 13.703], [3.518, 2.607, 13.042], [5.946, 1.696, 16.62], [8.926, 6.031, 8.028], [8.643, 1.626, 8.966], [3.774, 10.405, 6.744], [4.226, 3.544, 11.883], [8.773, 6.264, 11.082], [4.245, 7.67, 7.975], [7.83, 5.786, 5.663], [5.106, 8.662, 10.183], [1.404, 4.589, 6.527], [9.104, 7.16, 15.097], [9.27, 8.984, 10.055], [8.938, 6.659, 6.518], [8.978, 0.225, 6.746], [0.497, 0.858, 13.147], [2.813, 1.052, 8.825], [10.286, 5.936, 10.621], [2.456, 2.324, 9.776], [1.5, 1.901, 10.966], [3.626, 6.378, 11.343], [5.561, 9.861, 12.465], [8.029, 9.513, 7.304], [10.222, 8.119, 17.308], [9.049, 1.704, 24.222], [3.802, 9.537, 23.122], [0.303, 8.098, 24.646], [5.55, 1.702, 24.223], [0.219, 3.242, 19.319], [9.049, 6.953, 24.221], [3.86, 9.749, 20.923], [2.051, 8.421, 22.829], [7.299, 9.54, 23.125], [2.051, 6.95, 24.218], [3.27, 7.104, 19.867], [0.297, 5.658, 24.588], [0.3, 4.287, 23.12], [9.133, 5.923, 20.508], [7.295, 5.66, 24.595], [2.026, 0.461, 20.511], [5.564, 10.285, 18.895], [7.302, 2.852, 24.649], [7.739, 10.118, 13.944], [5.551, 3.173, 22.833], [0.344, 1.778, 20.727], [7.302, 8.102, 24.649], [3.8, 8.099, 24.647], [7.299, 4.29, 23.123], [0.067, 5.237, 15.877], [7.258, 8.993, 18.885], [5.555, 0.77, 20.603], [7.257, 9.846, 20.875], [2.051, 3.17, 22.828], [3.798, 2.849, 24.647], [4.09, 8.652, 19.041], [7.296, 0.411, 24.597], [9.038, 0.451, 22.638], [2.94, 9.82, 14.614], [5.49, 10.177, 15.354], [0.303, 2.849, 24.646], [2.046, 0.446, 22.636], [2.094, 5.814, 20.566], [1.87, 2.289, 15.263], [1.909, 4.563, 18.884], [1.872, 4.716, 16.716], [2.603, 4.746, 14.752], [0.45, 6.988, 20.275], [9.224, 4.721, 18.887], [0.301, 9.537, 23.121], [9.049, 8.425, 22.834], [5.546, 0.45, 22.637], [0.297, 0.408, 24.59], [3.8, 4.288, 23.12], [2.047, 5.696, 22.636], [7.222, 1.921, 20.675], [5.526, 3.014, 18.902], [5.551, 6.95, 24.222], [5.544, 5.699, 22.635], [3.606, 3.275, 19.315], [0.244, 9.778, 21.014], [0.275, 4.512, 20.982], [3.801, 0.408, 24.593], [9.002, 2.213, 19.002], [5.552, 8.423, 22.834], [1.948, 9.558, 19.07], [9.038, 5.7, 22.636], [7.463, 3.49, 19.308], [9.014, 0.772, 20.557], [9.05, 3.174, 22.834], [2.051, 1.701, 24.22], [0.091, 8.665, 19.208], [3.8, 5.657, 24.592], [1.821, 6.597, 17.011], [7.501, 4.681, 20.879], [0.505, 3.085, 17.184], [1.096, 7.97, 14.881], [3.775, 3.72, 17.202], [0.347, 7.137, 16.07], [3.911, 9.97, 15.928], [3.743, 1.727, 20.577], [1.448, 9.508, 13.106], [1.646, 1.51, 16.985], [3.297, 0.872, 16.852], [8.371, 1.517, 15.87], [7.567, 9.646, 16.831], [7.28, 0.251, 15.616], [0.623, 0.335, 16.826], [8.957, 3.66, 15.977], [5.815, 7.7, 18.87], [2.226, 3.315, 13.986], [3.794, 8.68, 17.023], [5.546, 3.253, 16.738], [3.593, 4.417, 20.916], [10.214, 8.235, 12.718], [5.771, 3.737, 12.342], [7.149, 3.979, 17.194], [1.953, 1.908, 18.827], [8.579, 7.601, 19.621], [9.145, 10.068, 18.995], [7.915, 3.787, 14.168], [9.486, 2.378, 11.396]]}, "run_times": ["melt and quench of 2 cells with the learned potential PET-MAD, 64 runs (170 atoms): 2,165 to 5,495 s each on 4 vCPUs (AMD EPYC, Intel Xeon).", "r²SCAN relaxation, 128 runs (170 atoms): 115 to 897 s each on 16 vCPUs (AMD EPYC, Intel Xeon).", "HSE06 single point, 4 runs (170 atoms): 672 to 1,406 s each on 16 vCPUs (AMD EPYC, Intel Xeon)."]}